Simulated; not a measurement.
{"formula": "CaZnOS", "space_group": "Cmc2_1", "property": "elastic stiffness", "method": {"name": "r²SCAN, from the stresses under strains of about 1% with the atoms relaxed, at 0 K", "program": "dft", "known_error": "In our tests of r²SCAN on semiconductors and insulators without moments, the bulk modulus was typically 6% from the measured one (167 crystals), and the shear modulus 4%, mostly too high (57)."}, "notes": ["The constants are the independent ones, in Voigt's notation, with x along a and y in the plane of a and b.", "The first three moduli are a polycrystal's, as Hill's means of Reuss's and Voigt's bounds, and they give the sound speeds and the Debye temperature. The hydrostatic bulk modulus is a single crystal's, in the limit of zero pressure. The minimum conductivity is Cahill's estimate of what vibrations alone would carry in the same solid fully disordered, at high temperature, and isn't the crystal's.", "An elastically stable crystal can still have unstable vibrations.", "The remaining notes are on the crystal's structure and ground state.", "The gap in r²SCAN is typically 20 to 30% too narrow, by our tests."], "structure": {"cell": {"a": 3.75, "b": 13.137, "c": 5.711}, "sites": [["Ca", "4a", 0, 0.1581, 0], ["Zn", "4a", 0, 0.4357, 0.0911], ["O", "4a", 0, 0.4348, 0.4376], ["S", "4a", 0, 0.1671, 0.495]], "relaxed_in": "r²SCAN", "starting_structure": "a calculated one from the Open Quantum Materials Database"}, "values": {"bulk_modulus_GPa": 77.6, "shear_modulus_GPa": 38.5, "young_modulus_GPa": 99.1, "poisson_ratio": 0.29, "elastically_stable": true, "elastic_constants_GPa": {"C11": 145, "C12": 62.7, "C13": 34.3, "C22": 123, "C23": 45.8, "C33": 145, "C44": 34.2, "C55": 29.7, "C66": 43.3}, "density_g_per_cm3": 3.62, "hydrostatic_bulk_modulus_GPa": 77.5, "bulk_modulus_bounds_GPa": [77.5, 77.7], "shear_modulus_bounds_GPa": [37.5, 39.5], "universal_anisotropy_index": 0.27, "bulk_over_shear_modulus": 2.02, "young_moduli_along_x_y_z_GPa": [112, 89.4, 127], "linear_compressibilities_along_x_y_z_per_TPa": [3.91, 4.42, 4.57], "longitudinal_sound_speed_km_per_s": 5.96, "transverse_sound_speed_km_per_s": 3.26, "mean_sound_speed_km_per_s": 3.63, "debye_temperature_K": 416, "minimum_lattice_thermal_conductivity_W_per_m_K": 1.0}, "measured": ["Measured on ZnCaOS (hexagonal, P63mc): density 3.66 g/cm³ (calculated from lattice parameters)."], "ground_state": {"method": "r²SCAN", "program": "dft", "energy_above_hull_meV_per_atom": 24, "magnetic_order": "none"}, "notes_on_the_results": {"notes": ["The remaining notes are on the crystal's structure and ground state.", "Another structure of this formula, one from the Materials Project in space group P6_3mc, lies 19 meV per atom below the crystal."]}, "run_times": {"this_property": ["r²SCAN relaxation in a fixed cell for the elastic constants, 6 runs (8 atoms, 144 k-points): from 7 s (4 steps) to 19 s (5 steps) on 16 vCPUs, summing to 71 s."]}}